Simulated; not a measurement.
{"formula": "YPt2Si", "space_group": "Pnma", "property": "surface energy and work function", "of": {"face": "(1 0 1)", "termination": "Y, with Y at 0.23 Å and Pt2Si at 0.54 Å beneath it as cut"}, "method": {"name": "r²SCAN on a slab", "program": "dft", "known_error": "In our r²SCAN tests, work functions were 0.2 eV too low on average and up to 0.7 (37 faces of 16 crystals), and five elements' mean surface energies within 21% of measurement; compounds' are untested."}, "notes": ["The surface stress is rough: in our test on one face of a metal, it went from 0.8 to 1.9 N/m with the mesh and the thickness.", "The cut breaks 25.2 Y–Pt (3.00 to 3.49 Å), 9.5 Y–Si (2.96 to 2.98 Å), 6.3 Pt–Pt (3.02 Å) and 6.3 Pt–Si (2.50 Å) bonds per nm², for the two new faces together.", "The slab is bare and stoichiometric. A learned potential (PET-OMat) chose its cut and starting positions, from which r²SCAN relaxed it. A reconstruction may have been missed, and no other thickness was tried.", "The values leave out spin–orbit coupling."], "caution": "The crystal's structure or ground state is in some doubt; see the notes after the results.", "structure": {"cell": {"a": 7.309, "b": 6.927, "c": 5.512}, "sites": [["Y", "4c", 0.0266, 0.25, 0.1367], ["Pt", "8d", 0.1801, 0.0512, 0.5916], ["Si", "4c", 0.3783, 0.25, 0.8634]], "relaxed_in": "r²SCAN", "starting_structure": "a calculated one from the Materials Project", "slab": {"atoms": 48, "thickness_A": 13.2, "surface_cell": {"a": 6.93, "b": 9.15, "gamma": 90.0}}}, "values": {"surface_energy_J_per_m2": 1.44, "work_function_eV": 3.05, "tensile_surface_stress_averaged_over_directions_N_per_m": 0.7, "outer_atoms_move_out_from_slab_middle_A": {"Y": -0.14}}, "ground_state": {"method": "r²SCAN", "program": "dft", "energy_above_hull_meV_per_atom": 0, "magnetic_order": "none"}, "notes_on_the_results": {"notes": ["The remaining notes are on the crystal's structure and ground state.", "Learned potentials relaxed some other structures of this formula and put them higher, and DFT didn't calculate them, so one may still be lower."]}, "run_times": {"this_property": ["The learned potential PET-OMat, first guess at the structure, which DFT may not use (16 atoms): 10 s on 4 vCPUs (AMD EPYC).", "The learned potential PET-OMat, screening and relaxations of candidate slabs, 3 runs (at most 112 atoms): from 53 s (1 face) to 2.8 min (13 faces) on 16 vCPUs (AMD EPYC), summing to 4.6 min.", "r²SCAN relaxation in a fixed cell (48 atoms, 24 k-points, cell with vacuum, 6 steps): 5 s on one H100 GPU.", "r²SCAN relaxation in a fixed cell (32 atoms, 42 k-points, cell with vacuum, 5 steps): 48 s on 16 vCPUs (AMD EPYC).", "r²SCAN single point, 3 runs: from 2.0 min (16 atoms, 720 k-points) to 5.5 min (48 atoms, 48 k-points, cell with vacuum) on 4 vCPUs (Intel Xeon), summing to 10 min.", "r²SCAN single point (32 atoms, 80 k-points, cell with vacuum): 4 s on one H100 GPU.", "r²SCAN relaxation in a fixed cell, 2 runs (32 atoms, 35 k-points, cell with vacuum): 59 s (6 steps) and 81 s (5 steps) on 16 vCPUs (AMD EPYC).", "r²SCAN single point, 3 runs: from 33 s (16 atoms, 800 k-points) to 98 s (32 atoms, 80 k-points, cell with vacuum) on 16 vCPUs (AMD EPYC), summing to 3.1 min.", "Together these used 3.6 vCPU-hours and 9 s of an H100.", "These runs were for 4 cuts of its faces together."]}}